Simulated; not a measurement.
{"formula": "Pu2O3", "space_group": "P-3m1", "property": "magnetic ground state among collinear orders", "method": {"name": "r²SCAN", "program": "dft", "known_error": "On compounds of Ce, Yb and the actinides in our tests, it told rightly whether a magnet has a net moment or is an antiferromagnet in 29 of 41, and gave moments to 30 of 43 that have no magnetic order."}, "notes": ["The moments are spins alone, and a site's is that within a sphere whose radius is about 0.4 of its atom's shortest bond.", "A label such as O1 counts that element's sites, in the structure's order.", "The values with spin–orbit coupling rest on a further run, with no atom moved and the spins started along c. All the others leave it out. A small change in an actinide's spin doesn't show that the coupling matters little.", "A real form can lie above another if it is made at high pressure or temperature. DFT can also misrank two forms, as r²SCAN puts rutile above anatase, and hcp Co above bcc.", "A partly filled 5f shell has several states in r²SCAN, and a calculation can end in one that is up to 0.1 eV per atom above the lowest, with another gap and another ranking of the magnetic orders.", "The moments on plutonium are the spins alone, without the orbital moment, which opposes the spin and is usually as large or larger. The real moments on plutonium, and their order, may be quite different, or they may vanish. With five 5f electrons plutonium's real moment is about 1 μB at most, and with six it is zero, so a larger spin here doesn't mean a larger real moment.", "r²SCAN puts the filled 5f levels of plutonium too high and the empty ones too low, so the real gap may be much wider than r²SCAN's, as it was by 1.5 to 2 eV in our tests of three dioxides."], "caution": "Some of these results are doubtful; see the notes after them.", "values": {"magnetic_order": "ferromagnetic", "kind_of_order_is_decided_in_this_method": false, "net_moment_μB_per_formula_unit": 10.0, "magnetisation_T": 1.56, "site_moments_μB": {"Pu": [4.35, 4.3], "O1": -0.05, "O2": -0.03}, "with_spin_orbit": {"sizes_of_spin_moments_μB": {"Pu": 4.15}, "net_spin_moment_μB_per_formula_unit": 9.7}, "without_it_on_the_same_k_points": {"sizes_of_spin_moments_μB": {"Pu": 4.32}, "net_spin_moment_μB_per_formula_unit": 10.0}, "list_of_orders_from_another_structure_or_filling": [{"order": "spins opposed in 1/6 of the Pu–Pu pairs at 3.49 Å, 1/3 at 3.74 Å and half at 5.20 Å", "energy_meV_per_magnetic_atom": -3.1}, {"order": "parallel spins", "energy_meV_per_magnetic_atom": 0}, {"order": "spins opposed in 1/3 of the Pu–Pu pairs at 3.49 Å, 1/3 at 3.74 Å and 2/3 at 5.20 Å", "energy_meV_per_magnetic_atom": 18.3}, {"order": "spins opposed in 1/3 of the Pu–Pu pairs at 3.49 Å, 2/3 at 3.74 Å and all at 5.20 Å", "energy_meV_per_magnetic_atom": 18.9}]}, "structure": {"cell": {"a": 3.825, "c": 5.885}, "sites": [["Pu", "2d", "1/3", "2/3", 0.2408], ["O", "1a", 0, 0, 0], ["O", "2d", "1/3", "2/3", 0.6453]], "relaxed_in": "r²SCAN", "starting_structure": "a measured one from the Crystallography Open Database"}, "measured": ["The measured magnetic order is antiferromagnetic, at low temperature (quoted by Le et al., arXiv:1011.2160, 2010).", "The measured ordered moment of its Pu atoms is 0.6 μB, below 19 K, by neutron diffraction, on a polycrystal (Wulff and Lander, The Journal of Chemical Physics, 1988). In Pu the orbital moment opposes the spin and is often the larger, so the measured moment can't be compared with a calculated spin, and any nearness of the two is chance.", "A real order can be non-collinear, or repeat over a longer distance than any of the few arrangements that are calculated.", "An ordered moment that is measured by neutrons includes the orbital part, and in an antiferromagnet is lowered by zero-point fluctuations of the spins, while a calculated one is the spin within a sphere."], "ground_state": {"method": "r²SCAN", "program": "dft", "energy_above_hull_meV_per_atom": 54}, "notes_on_the_results": {"notes": ["Opposed spins lay about as low or lower in the rougher runs, and that order may not have been relaxed in the structure by which parallel spins then gained, so the kind of order isn't decided.", "By their coarse meshes of k-points, the list's energies can be several meV off.", "The runs in the list of orders had another structure, spin state or filling of the orbitals than the ground state, so their energies don't measure the coupling of its spins.", "The crystal lies 54 meV per atom above another structure of this formula, one from the Materials Project in space group Ia-3.", "The pairs that O bridges at over 140° are Pu–O–Pu at 5.25 Å (180°).", "This is the lowest state found from ten collinear starts. The list's distances and energies, per Pu, are from rougher runs with fewer k-points, on the structure to which parallel spins first relaxed. With the two compared states relaxed and with the full k-points, the best other state lies 1.1 meV per Pu higher. The best other state turns over less often than the simplest orders do, as with two layers up and two down, or unevenly, as with one spin in four. Against parallel spins, the lowest of the simplest lies at +22 meV per Pu with the full k-points. The list leaves out further states, from +22 up. In the list, the state at 0 is a metal.", "Parallel spins gain 22 meV per Pu by a distortion that changes the crystal's symmetry, to which an opposed order led, and the comparison allows for that. Much of that gain may come from another filling of the f orbitals, and not from the atoms' moves.", "A distortion to a lower symmetry strains the crystal by up to 0.4% and shifts atoms by up to 0.03 Å, which is averaged out in the structure that is given. Before that averaging, half of Pu has 7 O at 2.31 to 2.63 Å and half has 7 O at 2.29 to 2.64 Å."]}}